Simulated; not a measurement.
{"formula": "Co2GeSi", "space_group": "P2_1", "property": "optical response and colour of a metal", "method": {"name": "r²SCAN", "program": "dft", "known_error": "In our tests on 21 metals, its reflectance near 633 nm missed the measured one by 4 percentage points in the median, but by 19 to 28 in copper, TiN and AuAl₂, and in an earlier test by 38 in VN."}, "notes": ["The spectrum is that of independent particles, without local fields or spin–orbit coupling. The free electrons' damping isn't calculated, but taken as 0.1 eV. The transitions between bands are smeared by 0.1 eV, and their lifetimes, which would smooth peaks and dips, are left out.", "A reflectance is a flat surface's at normal incidence, and the colour is that of its mirror reflection in daylight. They and ε are means over polarisations. The film is free-standing and has that mean ε, and the sunlight is AM1.5G. The sphere is far smaller than the wavelength, and a value for a range is a mean over photon energy. The dip is the lowest clear local minimum from 390 to 750 nm, and its place is only rough.", "The remaining notes are on the crystal's structure and ground state.", "r²SCAN puts the magnetic metals Cr, Fe and Co too low in energy beside many of their compounds, so one that has been made can seem unstable, most of all where that element is among its competing phases."], "caution": "Some of these results are doubtful; see the notes after them.", "values": {"unscreened_plasma_energy_of_free_electrons_eV": null, "polarisation_of_plasmon_and_onset": "none, as they are those of the mean ε", "lowest_plasmon_eV": null, "interband_onset_eV": null, "reflectance_percent": {"450 nm": 37, "550 nm": 47, "633 nm": 49, "650 nm": 48}, "permittivity_at_633_nm": {"ε1": 14, "ε2": 21}, "dip_in_reflectance": {"wavelength_nm": 420, "reflectance_percent": 35}, "interband_ε2": {"0.5 eV": 38, "0.75 eV": 49, "1 eV": 19, "1.25 eV": 12, "1.5 eV": 18, "2 eV": 22, "3 eV": 9.2, "5 eV": 14}, "colour_CIELAB": {"L*": 74, "a*": 1, "b*": 11, "C*": 11}, "sunlight_absorbed_by_an_opaque_piece_percent": 53, "daylight_through_a_10_nm_film_percent": 26, "width_of_hyperbolic_range_eV": 0.0, "absorption_of_a_small_sphere_in_water_um2_per_um3": {"400 to 700 nm": 12, "700 to 1350 nm": 4.3}, "mean_interband_ε2_from_800_to_2500_nm": 28}, "structure": {"cell": {"a": 4.477, "b": 4.479, "c": 4.49, "beta": 90.57}, "sites": [["Co", "2a", 0.1372, 0, 0.3854], ["Co", "2a", 0.3542, 0.2816, 0.8968], ["Ge", "2a", 0.3398, 0.4851, 0.4057], ["Si", "2a", 0.1556, 0.8008, 0.9129]], "relaxed_in": "r²SCAN", "starting_structure": "a calculated one from the Materials Project"}, "ground_state": {"method": "r²SCAN", "program": "dft", "energy_above_hull_meV_per_atom": 70, "magnetic_order": "none"}, "notes_on_the_results": {"notes": ["In this method it is a semimetal, whose few free carriers depend on how the Fermi level is smeared. Their plasma energy comes out about 1.0 eV, which is too rough to count as a value, and the plasmon gets none either.", "Up to 8 eV, the mean ε₂ of the transitions between bands has local peaks of 56 at 0.7 eV, 23 at 2.0 eV and 19 at 6.2 eV. It is already over 1 at 0.3 eV, the lowest energy that is looked at, so no onset is given.", "Between 0.5 and 5 eV, a small sphere of it in water absorbs with its most prominent peak at 2.88 eV, where its cross-section for each volume is 15 μm² per μm³ and ε is 6.8 + 9.6i for the polarisation that absorbs most. By 5 eV that cross-section has risen further, to 25. The sphere's plasmon needs ε₁ near −3.5 and a small ε₂."]}, "run_times": {"this_property": ["r²SCAN single point with independent-particle optics (8 atoms, 640 k-points, 50 empty bands): 37 min on 4 vCPUs (AMD EPYC)."]}}